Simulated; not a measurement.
{"formula": "BaVS3", "space_group": "Cmc2_1", "property": "altermagnetism and spin splitting", "method": {"name": "r²SCAN", "program": "dft", "known_error": "Its classing of a given order agreed with a second analysis for all 137 antiferromagnets in our tests, so it is as sure as the calculated order and structure."}, "notes": ["These values belong to the calculated collinear order, which may well not be the real one, and another order would have others.", "The remaining notes are on the crystal's structure and ground state.", "r²SCAN can choose the wrong magnetic order, or give one to a crystal that really has none."], "caution": "The crystal's structure or ground state is in some doubt; see the notes after the results.", "values": {"is_altermagnet": false, "largest_spin_moment_within_a_sphere_μB": 0.89, "best_other_order_less_best_altermagnet_meV_per_magnetic_atom": -29}, "structure": {"cell": {"a": 6.793, "b": 11.897, "c": 5.775}, "sites": [["Ba", "4a", 0, 0.165, 0], ["V", "4a", 0, 0.4596, 0.2996], ["S", "4a", 0, 0.3042, 0.4875], ["S", "8b", 0.2332, 0.4353, 1.0017]], "relaxed_in": "r²SCAN", "starting_structure": "a measured one from the Crystallography Open Database"}, "ground_state": {"method": "r²SCAN", "program": "dft", "energy_above_hull_meV_per_atom": 15, "magnetic_order": "antiferromagnetic", "kind_of_order_is_decided_in_this_method": false}, "notes_on_the_results": {"notes": ["In the calculated order, spins are parallel out to 5.78 Å, and opposed in half of the V–V pairs at 6.69 Å and in all at 6.79 Å. The real crystal's pattern can be another.", "It isn't an altermagnet, since a translation takes one spin's atoms to the other's, which makes the two spins' bands the same at every k-point. Of the orders that were searched, the best altermagnet lies 29 meV per V higher. That compares the best order of each sort on the structure and k-points of the search's rougher runs, and so leaves out what each gains by relaxing.", "The remaining notes are on the crystal's structure and ground state.", "Its volume ends 7% larger than in the measured structure from which it began, which is beyond the usual error.", "The magnetic order is undecided, since the lowest states are too close to rank with confidence.", "The gap depends on the order: in r²SCAN and on the same k-points, another state, with a net moment of 1.0 μB per formula unit, has a gap that is 0.05 eV narrower.", "Without a U, the gap in r²SCAN of a compound with moments on an open d shell can be several times too narrow."]}}